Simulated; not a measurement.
{"formula": "Ti2RhCu", "space_group": "I4/mmm", "property": "plasma frequency and Fermi velocity", "method": {"name": "r²SCAN", "program": "The DFT code and BoltzTraP2 26.3.1", "known_error": "In our tests on 28 metals, its plasma frequencies missed the measured ones by 13% in the median and were mostly too high, most of all in the magnets Fe and FeSn, at 1.7 and 2.6 times the measured."}, "notes": ["BoltzTraP2 interpolated the bands from 405 irreducible k-points. The sums over the Fermi surface are at 300 K, without spin–orbit coupling. The plasma frequency is Drude's, unscreened. All electrons are taken to have one mean free path λ, which isn't calculated. Correlations that make electrons heavier are left out.", "These are the figures of the magnetic order that is given, and can change much with that order."], "caution": "The crystal's structure or ground state is in some doubt; see the notes after the results.", "values": {"plasma_frequency_eV": 3.76, "rms_fermi_velocity_1e5_m_per_s": 3.1, "resistivity_times_mean_free_path_1e-16_ohm_m2": 11.9, "lowest_plasma_frequency_eV": 3.66, "highest_plasma_frequency_eV": 3.95, "resistivity_times_mean_free_path_along_best_axis_1e-16_ohm_m2": 11.0, "resistivity_times_mean_free_path_along_worst_axis_1e-16_ohm_m2": 12.4, "spin_polarisation_of_current_percent": -11}, "structure": {"cell": {"a": 6.239, "c": 5.971}, "sites": [["Ti", "8h", 0.2445, 0.2445, 0], ["Rh", "4d", 0, 0.5, 0.25], ["Cu", "4e", 0, 0, 0.2753]], "relaxed_in": "r²SCAN", "starting_structure": "a calculated one from the Alexandria database"}, "ground_state": {"method": "r²SCAN", "program": "dft", "energy_above_hull_meV_per_atom": 72, "magnetic_order": "ferromagnetic", "kind_of_order_is_decided_in_this_method": false}, "notes_on_the_results": {"notes": ["The plasma frequency is 3.66 eV in the ab plane and 3.95 along c, with a root mean square of 3.76.", "The resistivity times λ is 12.4 × 10⁻¹⁶ Ω m² in the ab plane and 11.0 along c, with a harmonic mean of 11.9.", "The mean plasma frequency is 2.51 eV for the majority spin and 2.80 eV for the minority spin, which add in squares. In these sums the two spins have 0.35 and 0.47 states per eV and atom, with root-mean-square velocities of 3.15 and 3.06 × 10⁵ m/s. With one relaxation time, the current's spin polarisation is 11%, in favour of the minority spin.", "The remaining notes are on the crystal's structure and ground state.", "The magnetic order is undecided, since the lowest states are too close to rank with confidence. DFT often gives a metal weak moments that the real one lacks, so this one's may not be real."]}, "run_times": {"this_property": ["r²SCAN single point with band energies, 5 runs (8 atoms, 768 k-points, spin-polarised): from 13 s (bands at 180 k-points) to 47 s (bands at 320 k-points) on 16 vCPUs (Intel Xeon), summing to 2.0 min.", "BoltzTraP2, band interpolation and Boltzmann transport, 3 runs (8 atoms): from 7 s (25 bands, 180 irreducible k-points) to 10 s (25 bands, 405 irreducible k-points) on 4 vCPUs (AMD EPYC), summing to 25 s.", "Together these used 34 vCPU-minutes."]}}